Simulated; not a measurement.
{"formula": "SbPO4", "space_group": "P2_1/m", "property": "point defect", "of": {"defect": "Mg on Sb's site"}, "method": {"name": "r²SCAN+rVV10 supercell at one k-point, searched from several starting structures in PBEsol, corrected for its size, and set against HSE06's band edges", "program": "VASP 6.6.1, with our DFT code for the band edges and the permittivity, and pydefect 0.10.1 for the correction", "known_error": "Twenty-four acceptors' levels were 0.26 eV from measured ones on average, and mostly too deep; formation energies were 0.5 eV off for Schottky and Frenkel pairs, nearly all in halides, and a like calculation of neutral oxygen vacancies was 0.8 eV off."}, "notes": ["Charges from +1 to −1 were calculated, in a supercell of 48 atoms whose images lie 9.5 Å apart. There, at one mean-value k-point, away from Γ, VASP relaxed eight defect structures with PBEsol, and then, with r²SCAN+rVV10, the best at each charge that the defect held. A relaxation stops, often at its first step in the second functional, once it is predicted to gain under 4 meV more in the first or 8 meV in the second, and that gain is counted. One that runs out of steps may have up to 50 meV left. The size correction (after Kumagai and Oba) uses a static permittivity of 6 to 33 by axis.", "Only the nearest neighbours are listed, so longer bonds may be left out.", "The remaining notes are on the crystal's structure and ground state.", "The gap in r²SCAN+rVV10 is typically 20 to 30% too narrow, by our tests."], "caution": "Some of these results are doubtful; see the notes after them.", "structure": {"cell": {"a": 4.728, "b": 6.761, "c": 5.069, "beta": 94.91}, "sites": [["Sb", "2e", 0.2044, 0.25, 0.1733], ["P", "2e", 0.7227, 0.25, 0.6083], ["O", "2e", 0.3948, 0.25, 0.5523], ["O", "2e", 0.8277, 0.25, 0.3251], ["O", "4f", 0.1758, 0.5698, 0.2301]], "relaxed_in": "r²SCAN+rVV10", "starting_structure": "a calculated one from the Materials Project"}, "values": {"stable_charges": null, "transition_levels": null, "formation_energy_with_fermi_level_at_valence_band_top_eV": null, "formation_energy_with_fermi_level_in_mid_gap_eV": null}, "ground_state": {"method": "r²SCAN+rVV10", "program": "our DFT code", "energy_above_hull_meV_per_atom": 0, "magnetic_order": "none"}, "notes_on_the_results": {"notes": ["The band edges are HSE06's, by our DFT code, 5.5 eV apart. Aligned by the mean electrostatic potential, HSE06's valence-band top lies 0.52 eV below r²SCAN+rVV10's, and its conduction-band bottom 0.38 eV above r²SCAN+rVV10's, whose gap is 4.56 eV with the supercell's settings. These values leave out spin–orbit coupling, which narrows the ground state's gap by 0.03 eV. Unless it is said below, a deep level stays put while those edges move, so its depth changes by that edge's shift.", "The defect's levels aren't settled, since at a charge of +1 the whole cell rearranged. Started from the same rearrangement, the perfect supercell gains nothing that matters in PBEsol, so the rearrangement is the defect's own, and reaches too far for this cell.", "The study goes on without counting those runs of the defect, so none of the numbers below is settled. That leaves no calculated state at a charge of +1, though one there may be stable. It may lie far lower, so any formation energy below may be far too high, and any charge beyond those that were calculated is a guess. As the Fermi level rises through the gap, the defect's charge goes from 0 to −1. (0/−1) lies 1.14 eV above the valence-band top and 4.32 eV below the conduction-band bottom: its hole traps itself on a pair of O that were 2.88 Å apart. That comes from the closed shell's own orbital, counted from the band edge, which avoids the self-interaction that spreads such a carrier. This level moves with that edge, so HSE06's shift is no part of its depth.", "At a charge of −1, it has 4 O at 1.92 to 2.04 Å, where Sb had 4 O at 2.00 to 2.19 Å, and lies 0.5 Å off the site. At a charge of 0 the defect has the trapped hole. It is shared by two O, which close from 2.88 to 2.31 Å and hold 57% and 24% of its orbital.", "Formation energy, not settled: 0.62 eV with the Fermi level in mid-gap (2.20 eV at the valence-band top and −2.12 eV at the conduction-band bottom), under the conditions of growth that favour the defect most, with chemical potentials, counted from the elements at 0 K, of −5.61 eV for Mg and −1.76 eV for Sb, in equilibrium with solid Mg₂P₂O₇ from the Materials Project and solid SbO(PO₄) from the Materials Project. Where the energy is below zero, the defect would form until it had moved the Fermi level.", "At a charge of 0 the defect can capture an electron from the conduction-band bottom, which frees 4.32 eV. Its luminescence isn't settled, since its levels aren't, so these numbers are only for information. The atoms then move, by 5.4 amu^½ Å in mass-weighted distance, and give 1.73 eV to phonons, so the emission peaks at 2.59 eV. Of that relaxation, 0.47 eV is the correction for the cell's size, mostly for the ions' polarisation beyond it. The motion and its forces are only those within the cell. By the forces that set off that motion, the phonons' mean energy is 76 meV, and so the Huang–Rhys factor is 23. That makes the band 0.85 eV wide at half its height in the cold, and 0.90 eV at 300 K. The two states' parabolas cross 0.97 eV up, which is the classical barrier to capture without light. Any error in HSE06's gap passes into these energies.", "At a charge of +1 at least one starting structure didn't settle, or rearranged the whole cell, and is left out.", "These further numbers aren't settled. A state at a charge of +1 isn't counted, since the whole cell rearranged. If it is counted, then by r²SCAN+rVV10's own states, at +1 and −1, without the trapped one, (+1/−1) lies 0.97 eV above the valence-band top."]}, "run_times": {"this_property": ["Our DFT code, r²SCAN single point, 2 runs (12 atoms): 7 s (60 k-points) and 16 s (240 k-points) on 4 vCPUs (AMD EPYC).", "Our DFT code, r²SCAN single point with band energies (12 atoms, 60 k-points, bands at 128 k-points): 8 s on 16 vCPUs (AMD EPYC).", "Our DFT code, r²SCAN single point with band energies, 2 runs (12 atoms): 8 s (108 k-points, bands at 4 k-points) and 10 s (60 k-points, bands at 29 k-points) on 4 vCPUs (AMD EPYC).", "Our DFT code, HSE06 single point with band energies (12 atoms, 45 k-points, bands at 6 k-points): 54 s on 16 vCPUs (AMD EPYC).", "Our DFT code, r²SCAN DFPT Γ-point phonons, permittivity and Born charges with their ground state (12 atoms, 60 k-points, further k-points of its own for the field's response): 22 s on 16 vCPUs (AMD EPYC).", "pydefect, finite-size charge corrections, 15 runs: 1 to 2 s each on 4 vCPUs (AMD EPYC), summing to 29 s.", "Its runs, timed or not, include those on the perfect crystal, and any on an element, but not those behind its hull of competing phases."]}}